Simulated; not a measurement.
{"formula": "Cs2PaPu2Se6", "space_group": "C2/m", "property": "electric field gradients and quadrupole couplings", "method": {"name": "r²SCAN+rVV10", "program": "dft", "known_error": "In our tests on 74 crystals, none a known magnet or with a U, 83 quadrupole couplings lay typically 10% from the measured ones, but small ones can be far off, and in four salts with nearly degenerate d orbitals Fe's Mössbauer splittings were mostly 1.6 to 3 times too large."}, "notes": ["The gradients are for atoms at rest. Vzz is the tensor's principal value of largest size. A coupling is the size of eQVzz/h, for the isotope's tabulated quadrupole moment Q (Stone, IAEA, INDC(NDS)-0833, 2021). A site's number counts its element's sites in the structure's order.", "Spin–orbit coupling is left out, which can move the gradients at and beside Pa and Pu. In our tests it moved some heavy elements' by next to nothing, and Bi's in Bi₂Se₃ by over half.", "The gradients are those of the magnetic state, whose order, uneven filling of the orbitals or slight distortion can give a site a gradient or an asymmetry that the structure's symmetry forbids. Where it makes a site's atoms differ, the largest is given. An NQR line leaves out the hyperfine field of that order, which would split it.", "The remaining notes are on the crystal's structure and ground state.", "Few compounds of Pa have been made, so a missing competing phase is likelier than usual.", "A partly filled 5f shell has several states in r²SCAN, and a calculation can end in one that is up to 0.1 eV per atom above the lowest, with another gap and another ranking of the magnetic orders.", "The ground state's moments on protactinium and plutonium are the spins alone, without the orbital moments that spin–orbit coupling brings. The real moments on protactinium and plutonium, and their order, may be quite different, or they may vanish.", "r²SCAN puts the filled 5f levels of protactinium and plutonium too high and the empty ones too low, so the real gap may be much wider than r²SCAN's.", "r²SCAN+rVV10 can choose the wrong magnetic order, or give one to a crystal that really has none."], "caution": "Some of these results are doubtful; see the notes after them.", "structure": {"cell": {"a": 7.412, "b": 12.733, "c": 8.799, "beta": 106.48}, "sites": [["Cs", "4g", 0, 0.1688, 0], ["Pa", "2c", 0, 0, 0.5], ["Pu", "4h", 0, 0.3337, 0.5], ["Se", "4i", 0.2632, 0, 0.3154], ["Se", "8j", 0.2259, 0.1634, 0.6851]], "relaxed_in": "r²SCAN+rVV10", "starting_structure": "a calculated one from the Alexandria database"}, "values": {"sites": {"Cs": {"Vzz_1e21_V_per_m2": -10.4, "asymmetry": 0.07, "Vzz_axis": "at 43° to its shortest bond (to Se)", "isotope": "133Cs", "quadrupole_coupling_size_MHz": 0.867, "highest_NQR_line_MHz": 0.186}, "Pa": {"Vzz_1e21_V_per_m2": null}, "Pu": {"Vzz_1e21_V_per_m2": null}, "Se1": {"Vzz_1e21_V_per_m2": -2.2, "asymmetry": 0.3}, "Se2": {"Vzz_1e21_V_per_m2": 1.64, "asymmetry": 0.93}}}, "ground_state": {"method": "r²SCAN+rVV10", "program": "dft", "energy_above_hull_meV_per_atom": 10, "magnetic_order": "antiferromagnetic"}, "notes_on_the_results": {"notes": ["In 10²¹ V/m², Vzz comes out as +9.81 (asymmetry 0.29) at Pa and +14.3 (asymmetry 0.21) at Pu. That isn't given as a value, since the f shell may be partly filled, and this calculation can't be relied on for which of its orbitals are filled.", "Where the asymmetry is near 1, Vzz's sign and axis say little.", "The remaining notes are on the crystal's structure and ground state.", "The ground state's band edges weren't searched for again with spin–orbit coupling, so its gap with that may be too wide."]}, "run_times": {"this_property": ["r²SCAN+rVV10 single point with electric field gradients (22 atoms, 54 k-points, spin-polarised): 2.5 min on 16 vCPUs (Intel Xeon)."]}}